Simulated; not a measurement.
{"formula": "YAlO3", "space_group": "Pnma", "property": "spin–orbit splittings at the band edges", "method": {"name": "r²SCAN with spin–orbit coupling", "program": "dft", "known_error": "In our tests on 11 semiconductors with no atom heavier than tellurium, r²SCAN's split-off energies were typically 5% under the measured ones (in Carrier and Wei, arXiv:cond-mat/0403409), while its gaps are usually too narrow, and its spin splittings have had only one test against measurement (Sakano et al., arXiv:1205.3005)."}, "notes": ["The bands, and so the gap, were made self-consistent with spin–orbit coupling, with no atom moved.", "The crystal has an inversion, which with time reversal keeps every level twofold, so no band's spins are split.", "Coordinates of k are in the reciprocal axes of the conventional cell.", "The remaining notes are on the crystal's structure and ground state.", "The gap in r²SCAN is typically 20 to 30% too narrow, by our tests."], "values": {"r²SCAN_gap_without_the_coupling_eV": 6.26, "r²SCAN_gap_with_the_coupling_eV": 6.24, "valence_top_at": "Γ", "conduction_bottom_at": "near k = (0, 0, 0.15)", "valence_split_off_energy_eV": 0.065, "valence_spin_splitting_meV": 0, "valence_spin_splitting_coefficient_α_eV_Å": 0, "conduction_spin_splitting_meV": 0, "conduction_spin_splitting_coefficient_α_eV_Å": 0}, "structure": {"cell": {"a": 5.326, "b": 7.378, "c": 5.18}, "sites": [["Y", "4c", 0.0528, 0.25, 0.4879], ["Al", "4a", 0, 0, 0], ["O", "4c", 0.4783, 0.25, 0.584], ["O", "8d", 0.2066, 0.5443, 0.7063]], "relaxed_in": "r²SCAN", "starting_structure": "a calculated one from the Materials Project"}, "ground_state": {"method": "r²SCAN", "program": "dft", "energy_above_hull_meV_per_atom": 0, "magnetic_order": "none"}, "notes_on_the_results": {"notes": ["Without the coupling, the valence edge at Γ has three levels within 114 meV. With it, the second pair of levels there lies 38 meV lower than the first, and the third 139 meV lower. That fits one threefold level which the crystal field has split, with a split-off energy of 65 meV, though the levels' orbitals weren't examined.", "Without the coupling, the conduction edge isn't a threefold level that lies clear of the other bands, so it gets no split-off energy."]}, "run_times": {"this_property": ["r²SCAN+SOC single point with band energies (20 atoms, 54 k-points, with a search for the band edges): 2.9 min on 16 vCPUs (Intel Xeon)."]}}